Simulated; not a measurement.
{"formula": "Sr3CaIr", "space_group": "C2/c", "property": "plasma frequency and Fermi velocity", "method": {"name": "r²SCAN+rVV10", "program": "The DFT code and BoltzTraP2 26.3.1", "known_error": "In our tests on 28 metals, its plasma frequencies missed the measured ones by 13% in the median and were mostly too high, most of all in the magnets Fe and FeSn, at 1.7 and 2.6 times the measured."}, "notes": ["BoltzTraP2 interpolated the bands from 4095 irreducible k-points. The sums over the Fermi surface are at 300 K, without spin–orbit coupling. The plasma frequency is Drude's, unscreened. All electrons are taken to have one mean free path λ, which isn't calculated. Correlations that make electrons heavier are left out."], "structure": {"cell": {"a": 13.717, "b": 8.921, "c": 13.703, "beta": 98.64}, "sites": [["Sr", "8f", 0.1118, 0.235, 0.1373], ["Sr", "8f", 0.1204, 0.4555, 0.8742], ["Sr", "8f", 0.1374, 0.2451, 0.6125], ["Ca", "8f", 0.131, 0.0486, 0.8756], ["Ir", "4c", 0.25, 0.25, 0], ["Ir", "4e", 0, 0.7716, 0.25]], "relaxed_in": "r²SCAN+rVV10", "starting_structure": "a calculated one from the Alexandria database"}, "values": {"plasma_frequency_eV": 2.54, "rms_fermi_velocity_1e5_m_per_s": 4.33, "resistivity_times_mean_free_path_1e-16_ohm_m2": 34.3, "lowest_plasma_frequency_eV": 2.22, "highest_plasma_frequency_eV": 3.0, "resistivity_times_mean_free_path_along_best_axis_1e-16_ohm_m2": 25.2, "resistivity_times_mean_free_path_along_worst_axis_1e-16_ohm_m2": 43.4}, "ground_state": {"method": "r²SCAN+rVV10", "program": "dft", "energy_above_hull_meV_per_atom": 67, "magnetic_order": "none"}, "notes_on_the_results": {"notes": ["The plasma frequency is 3.00 eV along b, 2.32 at 14° from [101] and 2.22 at 14° from [10−1], with a root mean square of 2.54. On their own k-mesh, these sums have 0.54 states per eV and atom at the Fermi level.", "The resistivity times λ is 25.2 × 10⁻¹⁶ Ω m² along b, 40.3 at 17° from the normal to the bc plane and 43.4 at 17° from c, with a harmonic mean of 34.3."]}, "run_times": {"this_property": ["r²SCAN+rVV10 single point with band energies, 16 runs (20 atoms, 64 k-points): from 40 s (bands at 30 k-points) to 5.7 min (bands at 819 k-points) on 16 vCPUs (Intel Xeon), summing to 52 min.", "BoltzTraP2, band interpolation and Boltzmann transport, 5 runs (20 atoms): from 1 s (11 bands, 30 irreducible k-points) to 8 s (11 bands, 1,524 irreducible k-points) on 4 vCPUs (AMD EPYC), summing to 14 s.", "BoltzTraP2, band interpolation and Boltzmann transport (20 atoms, 12 bands, 4,095 irreducible k-points): 37 s on 32 vCPUs (AMD EPYC).", "Together these used 14 vCPU-hours."]}}